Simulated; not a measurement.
{"formula": "Ca2PtGe3", "space_group": "P6/mmm", "property": "optical response and colour of a metal", "method": {"name": "r²SCAN", "program": "dft", "known_error": "In our tests on 21 metals, its reflectance near 633 nm missed the measured one by 4 percentage points in the median, but by 19 to 28 in copper, TiN and AuAl₂, and in an earlier test by 38 in VN."}, "notes": ["The spectrum is that of independent particles, without local fields or spin–orbit coupling. The free electrons' damping isn't calculated, but taken as 0.1 eV. The transitions between bands are smeared by 0.1 eV, and their lifetimes, which would smooth peaks and dips, are left out.", "A reflectance is a flat surface's at normal incidence, and the colour is that of its mirror reflection in daylight. They and ε are means over polarisations. The film is free-standing and has that mean ε, and the sunlight is AM1.5G. The sphere is far smaller than the wavelength, and a value for a range is a mean over photon energy.", "The lowest plasmon is taken as the first energy at which ε₁ rises through zero with an ε₂ under 2, or under 5 if that zero is sharp. The strongest peak of energy loss can lie far higher."], "values": {"unscreened_plasma_energy_of_free_electrons_eV": 3.32, "least_unscreened_plasma_energy_over_polarisations_eV": 2.99, "polarisation_of_plasmon_and_onset": "along c", "lowest_plasmon_eV": 1.33, "interband_onset_eV": null, "width_of_clear_window_above_plasmon_eV": 0.31, "reflectance_percent": {"450 nm": 45, "550 nm": 46, "633 nm": 39, "650 nm": 38}, "permittivity_at_633_nm": {"ε1": 11, "ε2": 14}, "interband_ε2": {"0.5 eV": 20, "0.75 eV": 26, "1 eV": 23, "1.25 eV": 15, "1.5 eV": 8.7, "2 eV": 15, "3 eV": 13, "5 eV": 6.1}, "colour_CIELAB": {"L*": 73, "a*": -6, "b*": 0, "C*": 6}, "sunlight_absorbed_by_an_opaque_piece_percent": 52, "daylight_through_a_10_nm_film_percent": 25, "width_of_hyperbolic_range_eV": 0.0, "absorption_of_a_small_sphere_in_water_um2_per_um3": {"400 to 700 nm": 11, "700 to 1350 nm": 10}, "mean_interband_ε2_from_800_to_2500_nm": 19}, "structure": {"cell": {"a": 8.456, "c": 4.23}, "sites": [["Ca", "1a", 0, 0, 0], ["Ca", "3f", 0.5, 0, 0], ["Pt", "2d", "1/3", "2/3", 0.5], ["Ge", "6m", 0.1672, 0.3344, 0.5]], "relaxed_in": "r²SCAN", "starting_structure": "a calculated one from the Open Quantum Materials Database"}, "ground_state": {"method": "r²SCAN", "program": "dft", "energy_above_hull_meV_per_atom": 0, "magnetic_order": "none"}, "notes_on_the_results": {"notes": ["The free electrons' plasma energy is 3.32 eV (3.0 across c and 3.9 along c). The plasmon is given for light polarised along c, where the crystal conducts best. With the transitions between bands, the lowest plasmon lies at 1.33 eV, where that polarisation's ε₁ rises through zero and ε₂, with the free electrons' part, is 1.4. By axis, the lowest plasmons are: none under 8 eV (a zero at 0.45 eV is too damped) across c and 1.33 eV along c.", "Up to 8 eV, the mean ε₂ of the transitions between bands has local peaks of 26 at 0.8 eV, 19 at 2.3 eV and 15 at 3.6 eV. For light polarised along c, the ε₂ of the transitions between bands is already over 1 at 0.3 eV, the lowest energy that is looked at, so no onset is given. But it falls under 1 higher up. Counting only energies below 5 eV, it stays there longest from 0.60 eV, and that stretch ends at 1.64 eV. It stays under 1 from the plasmon up to 1.64 eV, which is a clear window of 0.31 eV.", "At 633 nm, by axis, ε is 13 + 20i across c and 6.6 + 1.7i along c. Depending on the polarisation, it reflects 48% across c and 20% along c, a contrast of 28 points.", "Between 0.5 and 5 eV, a small sphere of it in water absorbs with its most prominent peak at 1.14 eV, where its cross-section for each volume is 28 μm² per μm³ and ε is −3.5 + 1.6i for the polarisation that absorbs most. By 5 eV that cross-section has risen further, to 68. The sphere's plasmon needs ε₁ near −3.5 and a small ε₂.", "From 3.54 eV to 7.02 eV, ε₁ is negative for one polarisation and positive for another, and that is the widest of several such stretches. But to count as hyperbolic it has to be larger in size than ε₂ in both, and no such range is 0.05 eV wide. Within that stretch it comes nearest at 5.60 eV, where ε is −3.2 + 6.4i across c and 2.6 + 4.7i along c."]}, "run_times": {"this_property": ["r²SCAN single point with independent-particle optics (12 atoms, 250 k-points, 105 empty bands): 39 min on 4 vCPUs (AMD EPYC)."]}}